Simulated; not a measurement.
{"formula": "Zr2MoGa2", "space_group": "P4/mbm", "property": "electric field gradients and quadrupole couplings", "method": {"name": "r²SCAN", "program": "dft", "known_error": "In our tests on 74 crystals, 83 quadrupole couplings of various elements lay typically 10% from the measured ones, and within 25% four times in five, though small ones can be far off."}, "notes": ["The gradients are for atoms at rest. Vzz is the tensor's principal value of largest size. A coupling is the size of eQVzz/h, for the isotope's tabulated quadrupole moment Q (Stone, IAEA, INDC(NDS)-0833, 2021)."], "caution": "Some of these results are doubtful; see the notes after them.", "structure": {"cell": {"a": 6.975, "c": 3.717}, "sites": [["Zr", "4g", 0.1785, 0.6785, 0], ["Mo", "2b", 0, 0, 0.5], ["Ga", "4h", 0.374, 0.874, 0.5]], "relaxed_in": "r²SCAN", "starting_structure": "a calculated one from the Alexandria database"}, "values": {"sites": {"Zr": {"Vzz_1e21_V_per_m2": 0.89, "asymmetry": 0.89, "isotope": "91Zr", "quadrupole_coupling_size_MHz": 3.81, "highest_NQR_line_MHz": 1.03}, "Mo": {"Vzz_1e21_V_per_m2": 9.9, "asymmetry": 0.0, "isotope": "95Mo", "quadrupole_coupling_size_MHz": 5.27, "highest_NQR_line_MHz": 1.58}, "Ga": {"Vzz_1e21_V_per_m2": -4.0, "asymmetry": 0.64, "Vzz_axis": "at right angles to c", "isotope": "69Ga", "quadrupole_coupling_size_MHz": 16.5, "highest_NQR_line_MHz": 8.81}}}, "ground_state": {"method": "r²SCAN", "program": "dft", "energy_above_hull_meV_per_atom": 73, "magnetic_order": "none"}, "notes_on_the_results": {"notes": ["By Löwdin's projections, Ga's p orbital along the axis of Vzz holds 0.94 electrons, and the two across it 0.82 each on average. These counts move charge from anions to cations, so they compare only between sites with like neighbours, and to about 0.03 electron. In our tests an imbalance of under 0.2 electron followed the gradient poorly.", "At Zr and Mo, a coarser mesh of k-points may change the gradient by up to a quarter, or by 0.04 × 10²¹ V/m² where it is small.", "Where the asymmetry is near 1, Vzz's sign and axis say little."]}, "run_times": {"this_property": ["r²SCAN single point with electric field gradients, 2 runs (10 atoms): 12 s (1,078 k-points) and 14 s (2,156 k-points) on 16 vCPUs.", "r²SCAN single point (10 atoms, 450 k-points): 24 s on 4 vCPUs (AMD EPYC).", "Together these used 8.5 vCPU-minutes."]}}